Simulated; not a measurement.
{"formula": "ZrSb(PO4)3", "space_group": "R3c", "property": "electronic permittivity and Born charges", "method": {"name": "HSE06 perturbation theory, with the ions held, on the structure from r²SCAN", "program": "dft", "known_error": "In our tests of HSE06 on 19 crystals without moments, the electronic permittivity was typically 2% from the measured one, and at worst 35% too low."}, "notes": ["The indices and the reflectance, at normal incidence, hold well below the gap and above the vibrations, and the polarisability is by Clausius and Mossotti's relation. A single permittivity is a mean over directions, and the single index and the reflectance follow from the mean electronic permittivity. The principal indices are listed lowest first, and the birefringence is their spread.", "Tensors have x along a and y in the plane of a and b, and a Born tensor is that of the atom at its site's listed position, with a row for each direction of the field. An element's sites are numbered in the structure's order.", "The values leave out spin–orbit coupling.", "The remaining notes are on the crystal's structure and ground state.", "The gap in r²SCAN is typically 20 to 30% too narrow, by our tests."], "caution": "Some of these results are doubtful; see the notes after them.", "structure": {"cell": {"a": 8.722, "c": 22.303}, "sites": [["Zr", "6a", 0, 0, 0.0009], ["Sb", "6a", 0, 0, 0.2173], ["P", "18b", 0.0627, 0.3733, 0.2795], ["O", "18b", 0.0122, 0.1914, 0.5583], ["O", "18b", 0.0592, 0.1956, 0.2725], ["O", "18b", 0.1318, 0.4555, 0.6232], ["O", "18b", 0.1815, 0.4547, 0.336]], "relaxed_in": "r²SCAN", "starting_structure": "a guess, made by putting other elements into another crystal's structure, and relaxing or resizing it with learned potentials"}, "values": {"electronic_permittivity": 2.67, "refractive_index": 1.64, "principal_refractive_indices": [1.619, 1.643, 1.643], "birefringence": 0.024, "reflectance_below_the_gap": 0.058, "electronic_polarisability_Å3_per_formula_unit": 20.9, "electronic_permittivity_tensor": [[2.7, 0, 0], [0, 2.7, 0], [0, 0, 2.62]], "born_charges_e": [{"site": "Zr", "mean": 5.6, "tensor": [[5.75, -0.11, 0], [0.11, 5.75, 0], [0, 0, 5.29]]}, {"site": "Sb", "mean": 5.22, "tensor": [[5.24, -0.34, 0], [0.34, 5.24, 0], [0, 0, 5.18]]}, {"site": "P", "mean": 4.16, "tensor": [[4.18, 0.3, -0.26], [0.12, 4.35, 0.14], [-0.85, 0.42, 3.97]]}, {"site": "O1", "mean": -1.95, "tensor": [[-1.5, 0.59, 0.69], [0.67, -2.01, -1.17], [0.58, -1.02, -2.36]]}, {"site": "O2", "mean": -1.88, "tensor": [[-1.38, 0.72, 0.3], [0.83, -2.93, -0.62], [0.51, -0.91, -1.35]]}, {"site": "O3", "mean": -2.09, "tensor": [[-1.45, -0.88, -0.37], [-1.0, -3.35, -0.86], [-0.63, -1.19, -1.47]]}, {"site": "O4", "mean": -1.84, "tensor": [[-1.42, -0.5, -0.59], [-0.55, -1.83, -1.0], [-0.54, -0.85, -2.28]]}]}, "ground_state": {"method": "r²SCAN", "program": "dft", "energy_above_hull_meV_per_atom": 3, "magnetic_order": "none"}, "notes_on_the_results": {"notes": ["The structure's stability wasn't tested in HSE06. In r²SCAN a vibration at Γ is imaginary, at 44i cm⁻¹."]}, "run_times": {"this_property": ["HSE06 single point (34 atoms, 9 k-points): 26 s on 16 vCPUs (AMD EPYC).", "HSE06 DFPT permittivity and Born charges with their ground state (34 atoms, 9 k-points, further k-points of its own for the field's response): 54 s on 32 vCPUs (AMD EPYC).", "Together these used 36 vCPU-minutes."]}}